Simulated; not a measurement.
{"formula": "Ca2TiTaO6", "space_group": "P2_1/m", "property": "infrared spectrum", "method": {"name": "r²SCAN+U (U = 1.4 eV on Ti), from the harmonic vibrations at Γ and the Born charges, with those charges from Berry phases, and with the electronic permittivity in HSE06", "program": "dft", "known_error": "In our tests of r²SCAN on 200 measured infrared and Raman lines of 41 crystals, half of the frequencies were within 1.6% and nine in ten within 7%, soft ones worst, but no intensity was compared with a measurement; none of those tests was on a magnet."}, "notes": ["In our tests HSE06's electronic permittivity was 5% below the measured one in MnO, and 7 to 25% below PBEsol+U's in four oxides.", "By symmetry, the optical modes are 14Ag + 10Bg, seen in Raman spectra alone; and 15Au + 18Bu, seen in infrared spectra alone.", "Only a few kinds of bond are examined in naming a mode's motion, so it may also stretch others.", "The lines are at their harmonic, transverse frequencies. Stability away from Γ wasn't calculated. Intensities are areas, averaged over directions and for a mole of the formula as it's written. A relative one has the largest as 100, and is null where symmetry forbids the line. Brackets give the direction of the field that is absorbed. Only the main shares of the kinetic energy are given.", "The values leave out spin–orbit coupling.", "The remaining notes are on the crystal's structure and ground state.", "r²SCAN+U can choose the wrong magnetic order, or give one to a crystal that really has none.", "A U can give moments to a compound with one d electron that really has none, as it does the metal SrVO₃, and VO₂, whose ions really pair."], "caution": "Some of these results are doubtful; see the notes after them.", "structure": {"cell": {"a": 5.478, "b": 7.697, "c": 5.656, "beta": 90.24}, "sites": [["Ca", "2e", 0.0143, 0.25, 0.4382], ["Ca", "2e", 0.4858, 0.25, 0.9547], ["Ti", "2a", 0, 0, 0], ["Ta", "2d", 0.5, 0, 0.5], ["O", "2e", 0.5974, 0.25, 0.5297], ["O", "2e", 0.9083, 0.25, 0.0253], ["O", "4f", 0.2117, 0.0489, 0.6964], ["O", "4f", 0.3058, 0.0507, 0.2136]], "relaxed_in": "r²SCAN+U (U = 1.4 eV on Ti)", "starting_structure": "a calculated one from the Materials Project"}, "values": {"infrared_active_lines": 33, "strongest_line_cm-1": 226, "its_intensity_km_per_mol": 1660, "total_intensity_km_per_mol": 12192, "highest_polar_longitudinal_frequency_cm-1": 785, "lines": [{"frequency_cm-1": 103, "symmetry": "Au (∥ b)", "relative_intensity": 3, "raman_active": false, "kinetic_energy": "Ta 58%, O 20%"}, {"frequency_cm-1": 121, "symmetry": "Au (∥ b)", "relative_intensity": 10, "raman_active": false, "kinetic_energy": "Ta 63%, O 23%"}, {"frequency_cm-1": 136, "symmetry": "Au (∥ b)", "relative_intensity": 2, "raman_active": false, "kinetic_energy": "Ta 42%, Ti 27%, Ca 18%"}, {"frequency_cm-1": 137, "symmetry": "Bu (⊥ b)", "relative_intensity": 1, "raman_active": false, "kinetic_energy": "Ca 62%, Ta 21%"}, {"frequency_cm-1": 146, "symmetry": "Bu (⊥ b)", "relative_intensity": 1, "raman_active": false, "kinetic_energy": "Ca 58%, Ta 23%"}, {"frequency_cm-1": 158, "symmetry": "Ag", "relative_intensity": null, "raman_active": true, "kinetic_energy": "O 63%, Ca 37%"}, {"frequency_cm-1": 163, "symmetry": "Au (∥ b)", "relative_intensity": 8, "raman_active": false, "kinetic_energy": "Ca 63%, Ta 18%"}, {"frequency_cm-1": 172, "symmetry": "Ag", "relative_intensity": null, "raman_active": true, "kinetic_energy": "Ca 93%"}, {"frequency_cm-1": 177, "symmetry": "Au (∥ b)", "relative_intensity": 38, "raman_active": false, "kinetic_energy": "Ca 65%, O 20%"}, {"frequency_cm-1": 184, "symmetry": "Ag", "relative_intensity": null, "raman_active": true, "kinetic_energy": "Ca 81%, O 19%"}, {"frequency_cm-1": 188, "symmetry": "Bg", "relative_intensity": null, "raman_active": true, "kinetic_energy": "Ca 89%"}, {"frequency_cm-1": 198, "symmetry": "Bg", "relative_intensity": null, "raman_active": true, "kinetic_energy": "O 95%"}, {"frequency_cm-1": 201, "symmetry": "Bu (⊥ b)", "relative_intensity": 12, "raman_active": false, "kinetic_energy": "Ta 66%, O 27%"}, {"frequency_cm-1": 210, "symmetry": "Bu (⊥ b)", "relative_intensity": 22, "raman_active": false, "kinetic_energy": "Ca 57%, O 32%"}, {"frequency_cm-1": 212, "symmetry": "Ag", "relative_intensity": null, "raman_active": true, "kinetic_energy": "O 83%, Ca 17%"}, {"frequency_cm-1": 226, "symmetry": "Au (∥ b)", "relative_intensity": 100, "raman_active": false, "kinetic_energy": "Ti 58%, O 32%"}, {"frequency_cm-1": 227, "symmetry": "Bg", "relative_intensity": null, "raman_active": true, "kinetic_energy": "Ca 78%, O 22%"}, {"frequency_cm-1": 227, "symmetry": "Bu (⊥ b)", "relative_intensity": 14, "raman_active": false, "kinetic_energy": "Ca 70%, Ta 15%"}, {"frequency_cm-1": 231, "symmetry": "Ag", "relative_intensity": null, "raman_active": true, "kinetic_energy": "Ca 78%, O 22%"}, {"frequency_cm-1": 243, "symmetry": "Au (∥ b)", "relative_intensity": 3, "raman_active": false, "kinetic_energy": "O 90%"}, {"frequency_cm-1": 259, "symmetry": "Ag", "relative_intensity": null, "raman_active": true, "kinetic_energy": "Ca 75%, O 25%"}, {"frequency_cm-1": 270, "symmetry": "Bu (⊥ b)", "relative_intensity": 25, "raman_active": false, "kinetic_energy": "O 85%"}, {"frequency_cm-1": 276, "symmetry": "Bu (⊥ b)", "relative_intensity": 50, "raman_active": false, "kinetic_energy": "Ti 44%, O 42%"}, {"frequency_cm-1": 282, "symmetry": "Bu (⊥ b)", "relative_intensity": 9, "raman_active": false, "kinetic_energy": "O 58%, Ca 28%"}, {"frequency_cm-1": 290, "symmetry": "Au (∥ b)", "relative_intensity": 2, "raman_active": false, "kinetic_energy": "Ti 43%, O 40%, Ta 16%"}, {"frequency_cm-1": 294, "symmetry": "Ag", "relative_intensity": null, "raman_active": true, "kinetic_energy": "O 97%"}, {"frequency_cm-1": 303, "symmetry": "Bu (⊥ b)", "relative_intensity": 13, "raman_active": false, "kinetic_energy": "O 67%, Ti 18%"}, {"frequency_cm-1": 317, "symmetry": "Bu (⊥ b)", "relative_intensity": 83, "raman_active": false, "kinetic_energy": "O 64%, Ti 17%"}, {"frequency_cm-1": 317, "symmetry": "Au (∥ b)", "relative_intensity": 2, "raman_active": false, "kinetic_energy": "O 39%, Ti 36%, Ta 15%"}, {"frequency_cm-1": 319, "symmetry": "Bg", "relative_intensity": null, "raman_active": true, "kinetic_energy": "O 90%"}, {"frequency_cm-1": 327, "symmetry": "Bu (⊥ b)", "relative_intensity": 15, "raman_active": false, "kinetic_energy": "O 45%, Ca 25%, Ti 24%"}, {"frequency_cm-1": 335, "symmetry": "Au (∥ b)", "relative_intensity": 23, "raman_active": false, "kinetic_energy": "O 56%, Ti 36%", "motion": "stretches Ti–O"}, {"frequency_cm-1": 339, "symmetry": "Ag", "relative_intensity": null, "raman_active": true, "kinetic_energy": "O 91%"}, {"frequency_cm-1": 340, "symmetry": "Bg", "relative_intensity": null, "raman_active": true, "kinetic_energy": "O 85%, Ca 15%"}, {"frequency_cm-1": 343, "symmetry": "Au (∥ b)", "relative_intensity": 8, "raman_active": false, "kinetic_energy": "Ti 47%, O 41%", "motion": "stretches Ti–O"}, {"frequency_cm-1": 355, "symmetry": "Ag", "relative_intensity": null, "raman_active": true, "kinetic_energy": "O 96%"}, {"frequency_cm-1": 366, "symmetry": "Bu (⊥ b)", "relative_intensity": 17, "raman_active": false, "kinetic_energy": "O 76%, Ti 18%"}, {"frequency_cm-1": 373, "symmetry": "Bu (⊥ b)", "relative_intensity": 50, "raman_active": false, "kinetic_energy": "O 43%, Ti 37%"}, {"frequency_cm-1": 425, "symmetry": "Bu (⊥ b)", "relative_intensity": 3, "raman_active": false, "kinetic_energy": "O 67%, Ti 16%"}, {"frequency_cm-1": 431, "symmetry": "Bu (⊥ b)", "relative_intensity": 3, "raman_active": false, "kinetic_energy": "O 72%, Ti 15%"}, {"frequency_cm-1": 436, "symmetry": "Ag", "relative_intensity": null, "raman_active": true, "kinetic_energy": "O 99%"}, {"frequency_cm-1": 440, "symmetry": "Bg", "relative_intensity": null, "raman_active": true, "kinetic_energy": "O 100%"}, {"frequency_cm-1": 453, "symmetry": "Au (∥ b)", "relative_intensity": 17, "raman_active": false, "kinetic_energy": "O 98%", "motion": "stretches Ti–O"}, {"frequency_cm-1": 462, "symmetry": "Ag", "relative_intensity": null, "raman_active": true, "kinetic_energy": "O 100%"}, {"frequency_cm-1": 475, "symmetry": "Ag", "relative_intensity": null, "raman_active": true, "kinetic_energy": "O 99%"}, {"frequency_cm-1": 499, "symmetry": "Bu (⊥ b)", "relative_intensity": 2, "raman_active": false, "kinetic_energy": "O 61%, Ti 32%"}, {"frequency_cm-1": 531, "symmetry": "Au (∥ b)", "relative_intensity": 0, "raman_active": false, "kinetic_energy": "O 97%", "motion": "stretches Ta–O"}, {"frequency_cm-1": 544, "symmetry": "Au (∥ b)", "relative_intensity": 10, "raman_active": false, "kinetic_energy": "O 97%", "motion": "stretches Ta–O and Ti–O"}, {"frequency_cm-1": 555, "symmetry": "Bu (⊥ b)", "relative_intensity": 76, "raman_active": false, "kinetic_energy": "O 96%", "motion": "stretches Ta–O"}, {"frequency_cm-1": 563, "symmetry": "Bg", "relative_intensity": null, "raman_active": true, "kinetic_energy": "O 99%", "motion": "stretches Ti–O and Ta–O"}, {"frequency_cm-1": 575, "symmetry": "Bu (⊥ b)", "relative_intensity": 61, "raman_active": false, "kinetic_energy": "O 95%", "motion": "stretches Ta–O"}, {"frequency_cm-1": 580, "symmetry": "Au (∥ b)", "relative_intensity": 52, "raman_active": false, "kinetic_energy": "O 99%", "motion": "stretches Ta–O"}, {"frequency_cm-1": 608, "symmetry": "Bg", "relative_intensity": null, "raman_active": true, "kinetic_energy": "O 100%", "motion": "stretches Ta–O and Ti–O"}, {"frequency_cm-1": 617, "symmetry": "Ag", "relative_intensity": null, "raman_active": true, "kinetic_energy": "O 100%", "motion": "stretches Ta–O and Ti–O"}, {"frequency_cm-1": 724, "symmetry": "Bg", "relative_intensity": null, "raman_active": true, "kinetic_energy": "O 99%", "motion": "stretches Ti–O and Ta–O"}, {"frequency_cm-1": 764, "symmetry": "Ag", "relative_intensity": null, "raman_active": true, "kinetic_energy": "O 100%", "motion": "stretches Ta–O and Ti–O"}, {"frequency_cm-1": 843, "symmetry": "Bg", "relative_intensity": null, "raman_active": true, "kinetic_energy": "O 99%", "motion": "stretches Ta–O"}]}, "ground_state": {"method": "r²SCAN+U", "program": "dft", "energy_above_hull_meV_per_atom": 0, "magnetic_order": "antiferromagnetic"}, "notes_on_the_results": {"notes": ["The second strongest line, at 317 cm⁻¹, is 83% as strong as the strongest, so a small error could make them change places.", "The Born charges, as means over directions and each element's atoms, are 2.46 for Ca, 4.09 for Ti, 6.92 for Ta and −2.65 for O. A line's dipole needn't follow from the mean Born charges, since their principal values run from 3.43 to 5.08 for Ti and from −5.07 to −1.55 for O."]}, "run_times": {"this_property": ["r²SCAN+U finite-difference Γ-point phonons with their ground state (40 atoms, 48 k-points, spin-polarised): 59 min on 16 vCPUs (Intel Xeon).", "r²SCAN+U single point with Berry-phase polarisation, 35 runs (40 atoms, 5×5×5 k-mesh, spin-polarised): 81 s to 14 min each on 16 vCPUs (Intel Xeon), summing to 2.2 h.", "HSE06 single point (40 atoms, 3×3×3 k-mesh, spin-polarised): 20 min on 16 vCPUs (Intel Xeon).", "HSE06 DFPT permittivity and Born charges with their ground state (40 atoms, 3×3×3 k-mesh, further k-points of its own for the field's response, spin-polarised): 38 min on 32 vCPUs (Intel Xeon).", "Together these used 77 vCPU-hours."]}}